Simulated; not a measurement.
{"formula": "W2Rh4Pt3", "space_group": "C2/m", "property": "orbital make-up of the electronic states", "method": {"name": "r²SCAN, with Löwdin's projections of the states", "program": "our DFT code", "known_error": "In our tests on 61 crystals, our DFT code and VASP agreed within 0.05 eV on a centre and 1 point on a share nine times in ten, but another choice of orbitals often changes a share by 10 to 60% of itself, and typically moves a centre by 0.1 eV, or by 0.3 for an early metal's d and 0.7 for a metal's p."}, "notes": ["Our DFT code projects the states on free atoms' orbitals, made orthogonal by Löwdin's method, and our own script averages over energy, so counts and shares are approximate.", "A shell's centre is the mean energy of the middle 80% of its filled states, over all its element's atoms, and its marks are the means around their 10% and 90% points. Its count includes its share of the bonds, so a formally empty shell has one too.", "Energies are from the Fermi level, and states are counted down to −12 eV, or −17 for W 5d. A shell may have gaps between its marks, so its centre is a mean and needn't be a level. Weight in a distant band can pull a mark far out, and the centre too.", "Densities of states are of both spins, and are converged to about 5%, except beside narrow peaks and in dips. Those at the Fermi level are averaged over about 0.1 eV, so beside a steep edge they take in its tail.", "The rest of the states lies in shells that aren't named, such as most elements' outer s, or in no orbital, as between the atoms. Most metals' empty p shells aren't projected on, so their neighbours' counts and shares take in part of that weight.", "These states are calculated without spin–orbit coupling, which would split Pt 5d and W 5d."], "values": {"filled_shells": {"W 5d": {"electrons_per_atom": 4.8, "centre_eV": -3.55, "lower_mark_eV": -6.4, "upper_mark_eV": -0.6}, "Rh 4d": {"electrons_per_atom": 8.2, "centre_eV": -2.96, "lower_mark_eV": -5.7, "upper_mark_eV": -0.8}, "Pt 5d": {"electrons_per_atom": 8.8, "centre_eV": -4.15, "lower_mark_eV": -6.3, "upper_mark_eV": -1.3}}, "states_at_the_fermi_level_per_eV_per_atom": 0.89, "mean_states_per_eV_per_atom_in_ranges_from_the_fermi_level": {"−1.5 to 0 eV": 0.96, "−0.3 to 0 eV": 0.84, "0 to 0.3 eV": 0.89, "0 to 1.5 eV": 0.72}, "shares_at_the_fermi_level_percent": {"Rh 4d": 49, "Pt 5d": 21, "W 5d": 21, "the rest": 9}, "states_at_the_fermi_level_per_eV_per_atom_of_its_element": {"W 5d": 0.82, "Rh 4d": 0.98, "Pt 5d": 0.57}}, "structure": {"cell": {"a": 11.712, "b": 3.904, "c": 6.093, "beta": 108.5}, "sites": [["W", "4i", 0.3365, 0, 0.997], ["Rh", "4i", 0.218, 0, 0.312], ["Rh", "4i", 0.4434, 0, 0.6764], ["Pt", "2a", 0, 0, 0], ["Pt", "4i", 0.1159, 0, 0.6696]], "relaxed_in": "r²SCAN", "starting_structure": "a calculated one from the Alexandria database"}, "ground_state": {"method": "r²SCAN", "program": "our DFT code", "energy_above_hull_meV_per_atom": 67, "magnetic_order": "none"}, "notes_on_the_results": {"notes": ["Within 1.5 eV of the Fermi level the density of states, per eV and atom and averaged over about 0.1 eV, is highest (1.15) at the lower end of that range. Within 1.5 eV of the Fermi level it is lowest (0.54) at +1.10 eV."]}, "run_times": {"this_property": ["Our DFT code, r²SCAN single point with density of states (9 atoms, 600 k-points, 3,888-point k-mesh for the density of states): 1.7 min on 16 vCPUs (Intel Xeon)."]}}